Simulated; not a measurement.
{"formula": "ScPd2Zn2", "space_group": "C2/m", "property": "surface energy and work function", "of": {"face": "(1 0 0)", "termination": "half a plane of Sc, with Pd at 0.85 Å beneath it as cut"}, "method": {"name": "r²SCAN on a slab", "program": "dft", "known_error": "In our r²SCAN tests, work functions were 0.2 eV too low on average and up to 0.7 (37 faces of 16 crystals), and five elements' mean surface energies within 21% of measurement; compounds' are untested."}, "notes": ["The surface stress is rough: in our test on one face of a metal, it went from 0.8 to 1.9 N/m with the mesh and the thickness.", "The cut leaves half of one plane on each side, and a face that ends in a whole plane can have very different values.", "The cut breaks 18.1 Sc–Zn (3.01 to 3.08 Å), 13.6 Sc–Pd (2.73 to 2.76 Å), 9.0 Pd–Zn (2.67 Å) and 4.5 Pd–Pd (2.81 Å) bonds per nm², for the two new faces together.", "The slab is bare and stoichiometric. A learned potential (PET-OMat) chose its cut and starting positions, from which r²SCAN relaxed it. A reconstruction may have been missed, and no other thickness was tried."], "structure": {"cell": {"a": 7.696, "b": 4.505, "c": 4.912, "beta": 111.54}, "sites": [["Sc", "2a", 0, 0, 0], ["Pd", "4i", 0.3807, 0, 0.204], ["Zn", "4i", 0.2483, 0, 0.6372]], "relaxed_in": "r²SCAN", "starting_structure": "a calculated one from the Alexandria database", "slab": {"atoms": 40, "thickness_A": 14.3, "surface_cell": {"a": 4.51, "b": 9.82, "gamma": 90.0}}}, "values": {"surface_energy_J_per_m2": 1.42, "work_function_eV": 3.27, "tensile_surface_stress_averaged_over_directions_N_per_m": 0.9, "outer_atoms_move_out_from_slab_middle_A": {"Sc": -0.28}}, "ground_state": {"method": "r²SCAN", "program": "dft", "energy_above_hull_meV_per_atom": 34, "magnetic_order": "none"}, "notes_on_the_results": {"notes": ["Another cut of this face gives 1.4 J/m², as the mean of its two sides."]}, "run_times": {"this_property": ["The learned potential PET-OMat, first guess at the structure, which DFT may not use (5 atoms): 13 s on 4 vCPUs (AMD EPYC).", "The learned potential PET-OMat, screening and relaxations of candidate slabs, 4 runs (at most 112 atoms): from 32 s (1 face) to 2.4 min (13 faces) on 16 vCPUs (AMD EPYC), summing to 4.2 min.", "r²SCAN relaxation in a fixed cell, 5 runs (cell with vacuum): from 33 s (15 atoms, 81 k-points, 6 steps) to 2.2 min (40 atoms, 32 k-points, 4 steps) on 16 vCPUs (Intel Xeon), summing to 7.8 min.", "r²SCAN single point, 10 runs: from 17 s (5 atoms, 2,535 k-points) to 4.0 min (40 atoms, 77 k-points, cell with vacuum) on 16 vCPUs, summing to 11 min.", "Together these used 6.2 vCPU-hours.", "These runs were for 5 cuts of its faces together."]}}